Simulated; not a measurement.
{"formula": "NaLaP4O12", "space_group": "P2_1/c", "property": "Bader charges", "method": {"name": "r²SCAN, with Bader's analysis of the density", "program": "our DFT code", "known_error": "In our tests on over 100 crystals, our DFT code's and VASP's mean charges of an element differed by 0.01 e in the median, and by about 0.3 e at most, in perchlorates, where our DFT code's match a calculation with all the electrons."}, "notes": ["Sites are numbered by element in the order of the structure's list, and are given only where an element's atoms differ by 0.05 e or more.", "A Bader charge is not an oxidation state: in a salt it's usually smaller, and in an alloy it also counts how the atoms share the space.", "Our own script averages the atoms' charges, and gives any maximum of the density on a bond between two like atoms of a non-metal or metalloid to those atoms.", "The remaining notes are on the crystal's structure and ground state.", "The gap in r²SCAN is typically 20 to 30% too narrow, by our tests."], "structure": {"cell": {"a": 7.26, "b": 13.192, "c": 12.39, "beta": 125.45}, "sites": [["Na", "4e", 0.0664, 0.22, 0.0666], ["La", "4e", 0.4613, 0.2164, 0.9758], ["P", "4e", 0.005, 0.5988, 0.258], ["P", "4e", 0.1205, 0.6146, 0.735], ["P", "4e", 0.3355, 0.628, 0.1931], ["P", "4e", 0.4207, 0.0884, 0.6945], ["O", "4e", 0.0782, 0.5146, 0.7887], ["O", "4e", 0.082, 0.1437, 0.8985], ["O", "4e", 0.0953, 0.6216, 0.1703], ["O", "4e", 0.187, 0.6047, 0.4032], ["O", "4e", 0.1981, 0.164, 0.2914], ["O", "4e", 0.2133, 0.6901, 0.8436], ["O", "4e", 0.3095, 0.5795, 0.7149], ["O", "4e", 0.3107, 0.7102, 0.1029], ["O", "4e", 0.3372, 0.1599, 0.582], ["O", "4e", 0.3451, 0.523, 0.1316], ["O", "4e", 0.3514, 0.1075, 0.7848], ["O", "4e", 0.4792, 0.1333, 0.1629]], "relaxed_in": "r²SCAN", "starting_structure": "a calculated one from the Materials Project"}, "values": {"mean_charges_e": {"Na": 0.91, "La": 2.38, "P": 3.88, "O": -1.57}, "charges_of_unlike_sites_e": {"O1": -1.61, "O2": -1.55, "O3": -1.61, "O4": -1.55, "O5": -1.55, "O6": -1.55, "O7": -1.61, "O8": -1.55, "O9": -1.55, "O10": -1.6, "O11": -1.54, "O12": -1.54}, "mean_basin_volumes_Å3": {"Na": 9.2, "La": 18.1, "P": 2.8, "O": 16.4}}, "ground_state": {"method": "r²SCAN", "program": "our DFT code", "energy_above_hull_meV_per_atom": 0, "magnetic_order": "none"}, "notes_on_the_results": {"notes": ["The basins leave out 3% of the cell, where the density is under 0.001 electrons per bohr³."]}, "run_times": {"this_property": ["Our DFT code, r²SCAN single point with Bader charges (72 atoms, 40 k-points): 1.8 min on 16 vCPUs (AMD EPYC)."]}}